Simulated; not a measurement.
{"series": "The W vacancy on WSi2 (C11b)", "what_changes": "the face", "about": "These values are gathered from the members' own records, and the series may have further members that aren't given here. A pair of members is compared in the methods that have both. The methods disagree on it if two put it in opposite orders, each by more than any stated margin, and it's otherwise too close to tell if one is within that margin. Signs are counted likewise. A percentage is null where the mean size is within the margin. Agreement between methods doesn't show that they're right.", "quantities": [{"quantity": "its migration barrier in the easiest direction, in eV", "methods_and_checks": ["Plane-wave DFT, on the structures of each member's meta-GGA, which began from a learned potential's search. PBEsol and RPBE are single points. A migration barrier is the highest saddle of the lowest route found on which the defect advances without end, over the lowest form that has the same atoms, which needn't lie on that route. The faces are bare and relaxed, and are ideal cuts unless a note says otherwise. A plane's energy here is the mean of an ideal cut's two sides, so a single face of another plane can be lower. This method missed its lab check. The main method differed from 11 measured barriers of a metal's own adatom, on faces of Al, Cu, Ir, Rh and W, by 22% on average (9 too high), and gave no value for 1 more. Our limit for passing is 20%. Vacancies, formation energies and compounds' faces are unchecked."], "members": [{"member": "(001)"}, {"member": "(101)", "note": "Its cell has 150 sites. In r²SCAN the W vacancy on (101) rests at 0 K as Si vacancy, W vacancy and Si adatom, which is 0.44 eV lower, and its barrier counts from there. From the route's own lowest form its barrier is 3.01 eV in r²SCAN. The potential's search left paths untried or unsettled that might be lower across [010]. On the potential it also had a lower form that was too wide, deep or tangled to be followed. Its lowest form, or one on its route, disturbs atoms half a cell apart, and so feels its own image. A larger cell could change its energies by more than in our tests. No wider cell was run, for its cost. The search found other magnetic states, lower by up to 0.13 eV in r²SCAN. Their energies are used, but their structures weren't relaxed again. r²SCAN tends to overstate metals' magnetism. In r²SCAN the Si adatom on (101) forms for under 0.15 eV, so in equilibrium this face wouldn't stay as it was cut.", "r²SCAN": 3.44, "PBEsol": 3.17, "RPBE": 3.11}, {"member": "(103)", "note": "Its cell has 180 sites. The potential's search left paths untried or unsettled that might be lower. The search found other magnetic states, lower by up to 0.15 eV in r²SCAN. Their energies are used, but their structures weren't relaxed again. r²SCAN tends to overstate metals' magnetism. In r²SCAN the Si adatom on (103) forms for under 0.15 eV, so in equilibrium this face wouldn't stay as it was cut. In r²SCAN the W vacancy on (103) forms for under 0.15 eV, so in equilibrium this face wouldn't stay as it was cut.", "r²SCAN": 2.51, "PBEsol": 2.8, "RPBE": 2.45}, {"member": "(110)", "note": "Its cell has 180 sites. In r²SCAN the Si adatom on (110) forms for under 0.15 eV, so in equilibrium this face wouldn't stay as it was cut. In r²SCAN the W vacancy on (110) forms for under 0.15 eV, so in equilibrium this face wouldn't stay as it was cut.", "r²SCAN": 1.97, "PBEsol": 2.1, "RPBE": 1.81}, {"member": "(112)", "note": "Its cell has 196 sites. In r²SCAN the W vacancy on (112) rests at 0 K as Si vacancy, W vacancy and Si adatom, which is 0.47 eV lower, and its barrier counts from there. From the route's own lowest form its barrier is 3.85 eV in r²SCAN. Its face's top atoms have shifted, to a form that DFT puts under the ideal cut. The potential's search left paths untried or unsettled that might be lower. Its lowest form, or one on its route, disturbs atoms half a cell apart, and so feels its own image. A larger cell could change its energies by more than in our tests. No wider cell was run, for its cost. From r²SCAN with 126 sites to r²SCAN with the 196 that are used, its barrier across [11-1] goes from 4.48 to 4.32 eV. That may come from the cell, or from a form or route that one search missed. In r²SCAN the Si adatom on (112) forms for under 0.15 eV, so in equilibrium this face wouldn't stay in this form.", "r²SCAN": 4.32, "PBEsol": 4.22, "RPBE": 3.87}]}, {"quantity": "its activation energy in the easiest direction, with its effective formation from the bulk at the exact composition, in eV", "methods_and_checks": ["Plane-wave DFT, on the structures of each member's meta-GGA, which began from a learned potential's search. PBEsol and RPBE are single points. A migration barrier is the highest saddle of the lowest route found on which the defect advances without end, over the lowest form that has the same atoms, which needn't lie on that route. The faces are bare and relaxed, and are ideal cuts unless a note says otherwise. A plane's energy here is the mean of an ideal cut's two sides, so a single face of another plane can be lower. This method missed its lab check. The main method differed from 11 measured barriers of a metal's own adatom, on faces of Al, Cu, Ir, Rh and W, by 22% on average (9 too high), and gave no value for 1 more. Our limit for passing is 20%. Vacancies, formation energies and compounds' faces are unchecked."], "members": [{"member": "(101)", "note": "Its cell has 150 sites. In r²SCAN the W vacancy on (101) rests at 0 K as Si vacancy, W vacancy and Si adatom, which is 0.44 eV lower, and its barrier counts from there. From the route's own lowest form its barrier is 3.01 eV in r²SCAN. The potential's search left paths untried or unsettled that might be lower across [010]. On the potential it also had a lower form that was too wide, deep or tangled to be followed. Its lowest form, or one on its route, disturbs atoms half a cell apart, and so feels its own image. A larger cell could change its energies by more than in our tests. No wider cell was run, for its cost. The search found other magnetic states, lower by up to 0.13 eV in r²SCAN. Their energies are used, but their structures weren't relaxed again. r²SCAN tends to overstate metals' magnetism. In r²SCAN the Si adatom on (101) forms for under 0.15 eV, so in equilibrium this face wouldn't stay as it was cut. This crystal has few states at its Fermi level, so its defects' energies settle slowly with the cell. ", "r²SCAN": 4.19, "PBEsol": 4.13, "RPBE": 3.82}, {"member": "(112)", "note": "Its cell has 196 sites. In r²SCAN the W vacancy on (112) rests at 0 K as Si vacancy, W vacancy and Si adatom, which is 0.47 eV lower, and its barrier counts from there. From the route's own lowest form its barrier is 3.85 eV in r²SCAN. Its face's top atoms have shifted, to a form that DFT puts under the ideal cut. The potential's search left paths untried or unsettled that might be lower. Its lowest form, or one on its route, disturbs atoms half a cell apart, and so feels its own image. A larger cell could change its energies by more than in our tests. No wider cell was run, for its cost. From r²SCAN with 126 sites to r²SCAN with the 196 that are used, its barrier across [11-1] goes from 4.48 to 4.32 eV. That may come from the cell, or from a form or route that one search missed. In r²SCAN the Si adatom on (112) forms for under 0.15 eV, so in equilibrium this face wouldn't stay in this form. This crystal has few states at its Fermi level, so its defects' energies settle slowly with the cell. ", "r²SCAN": 5.62, "PBEsol": 5.6, "RPBE": 4.91}], "agreement": {"margin": 0.05, "all methods": {"on_each_member's_sign": {"agree": 2, "disagree": 0}, "on_each_pair's_order": {"agree": 1, "disagree": 0}}, "PBEsol against r²SCAN": {"on_each_member's_sign": {"agree": 2, "disagree": 0}, "on_each_pair's_order": {"agree": 1, "disagree": 0}, "mean_difference": -0.04, "mean_absolute_difference_as_percent_of_the_mean_size": 0.8, "mean_absolute_difference_in_changes_between_members_as_percent_of_their_mean_size": 2.8}, "RPBE against r²SCAN": {"on_each_member's_sign": {"agree": 2, "disagree": 0}, "on_each_pair's_order": {"agree": 1, "disagree": 0}, "mean_difference": -0.54, "mean_absolute_difference_as_percent_of_the_mean_size": 11.0, "mean_absolute_difference_in_changes_between_members_as_percent_of_their_mean_size": 23.8}}}]}